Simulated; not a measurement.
{"formula": "Sc6Zn2In", "space_group": "Immm", "property": "electric field gradients and quadrupole couplings", "method": {"name": "r²SCAN", "program": "dft", "known_error": "In our tests on 74 crystals, 83 quadrupole couplings of various elements lay typically 10% from the measured ones, and within 25% four times in five, though small ones can be far off."}, "notes": ["The gradients are for atoms at rest. Vzz is the tensor's principal value of largest size. A coupling is the size of eQVzz/h, for the isotope's tabulated quadrupole moment Q (Stone, IAEA, INDC(NDS)-0833, 2021). A site's number counts its element's sites in the structure's order.", "Spin–orbit coupling is left out, which can move the gradients at and beside In. In our tests it moved some heavy elements' by next to nothing, and Bi's in Bi₂Se₃ by over half."], "caution": "Some of these results are doubtful; see the notes after them.", "structure": {"cell": {"a": 9, "b": 8.978, "c": 9.834}, "sites": [["Sc", "8l", 0, 0.2051, 0.183], ["Sc", "8m", 0.2941, 0, 0.2394], ["Sc", "8n", 0.3102, 0.2816, 0], ["Zn", "4e", 0.1452, 0, 0], ["Zn", "4i", 0, 0, 0.3774], ["In", "2b", 0, 0.5, 0.5], ["In", "2d", 0.5, 0, 0.5]], "relaxed_in": "r²SCAN", "starting_structure": "a calculated one from the Alexandria database"}, "values": {"sites": {"Sc1": {"Vzz_1e21_V_per_m2": -0.44, "asymmetry": 0.46, "isotope": "45Sc", "quadrupole_coupling_size_MHz": 2.35, "highest_NQR_line_MHz": 0.493}, "Sc2": {"Vzz_1e21_V_per_m2": 1.79, "asymmetry": 0.87, "isotope": "45Sc", "quadrupole_coupling_size_MHz": 9.53, "highest_NQR_line_MHz": 1.88}, "Sc3": {"Vzz_1e21_V_per_m2": -3.35, "asymmetry": 0.49, "isotope": "45Sc", "quadrupole_coupling_size_MHz": 17.8, "highest_NQR_line_MHz": 3.73}, "Zn1": {"Vzz_1e21_V_per_m2": 5.29, "asymmetry": 0.66, "isotope": "67Zn", "quadrupole_coupling_size_MHz": 15.6, "highest_NQR_line_MHz": 4.37}, "Zn2": {"Vzz_1e21_V_per_m2": 2.53, "asymmetry": 0.97, "isotope": "67Zn", "quadrupole_coupling_size_MHz": 7.47, "highest_NQR_line_MHz": 1.99}, "In1": {"Vzz_1e21_V_per_m2": 1.98, "asymmetry": 0.27, "Vzz_axis": "along c", "isotope": "115In", "quadrupole_coupling_size_MHz": 37.0, "highest_NQR_line_MHz": 6.13}, "In2": {"Vzz_1e21_V_per_m2": -3.4, "asymmetry": 0.72, "Vzz_axis": "along c", "isotope": "115In", "quadrupole_coupling_size_MHz": 63.4, "highest_NQR_line_MHz": 10.1}}}, "ground_state": {"method": "r²SCAN", "program": "dft", "energy_above_hull_meV_per_atom": 58, "magnetic_order": "none"}, "notes_on_the_results": {"notes": ["By Löwdin's projections, In1's p orbital along the axis of Vzz holds 1.06 electrons, and the two across it 1.05 each on average; In2's p orbital along the axis of Vzz holds 1.15 electrons, and the two across it 1.10 each on average. These counts move charge from anions to cations, so they compare only between sites with like neighbours, and to about 0.03 electron. In our tests an imbalance of under 0.2 electron followed the gradient poorly.", "At Sc1, Sc2, Sc3, Zn1 and Zn2, a coarser mesh of k-points may change the gradient by up to a quarter, or by 0.04 × 10²¹ V/m² where it is small.", "Where the asymmetry is near 1, Vzz's sign and axis say little."]}, "run_times": {"this_property": ["r²SCAN single point with electric field gradients, 2 runs (18 atoms): 16 s (6×6×6 k-mesh) and 26 s (500 k-points) on 16 vCPUs (AMD EPYC).", "r²SCAN single point (18 atoms, 6×6×6 k-mesh): 14 s on 16 vCPUs (AMD EPYC).", "Together these used 15 vCPU-minutes."]}}